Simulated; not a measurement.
{"title": "H* + H* → H₂(g), at neighbouring atoms of two dimers in one row (Si–H and Si–H) on Si(001)-2×1, with one P atom just under the site", "sort": "recombinative desorption", "process": "epitaxy on Si from the vapour, or its doping, pretreatment or contamination", "equation": "H* + H* → H₂(g)", "surface": "Si(001)-2×1, with one P atom just under the site: rows of dimers, eight to a cell. It is clean but for the reacting site. The site is neighbouring atoms of two dimers in one row (Si and Si), which each bear H. In the equation, * marks a group on the surface.", "series": [{"series": "recombinative desorption, as a guest atom changes (reaction: H* + H* → H₂(g); crystal: Si; face: (001)-2×1; cover of the other sites: none; at neighbouring atoms of two dimers in one row (Si–H and Si–H))", "what_changes": "a guest atom", "here": "with one P atom just under the site"}, {"series": "recombinative desorption, as the site changes (reaction: H* + H* → H₂(g); crystal: Si; face: (001)-2×1; cover of the other sites: none; a guest atom: with one P atom just under the site)", "what_changes": "the site", "here": "at neighbouring atoms of two dimers in one row (Si–H and Si–H)"}, {"series": "recombinative desorption, as the reaction changes (crystal: Si; face: (001)-2×1; cover of the other sites: none; site: neighbouring atoms of two dimers in one row; a guest atom: with one P atom just under the site)", "what_changes": "the reaction", "here": "H* + H* → H₂(g), at neighbouring atoms of two dimers in one row (Si–H and Si–H)"}, {"series": "recombinative desorption, as the cover of the other sites changes (reaction: H* + H* → H₂(g); crystal: Si; face: (001)-2×1; a guest atom: with one P atom just under the site; at neighbouring atoms of two dimers in one row (Si–H and Si–H))", "what_changes": "the cover of the other sites", "here": "none"}], "method": {"slab": "The slab has 7 atomic layers, and was built at the bulk's r²SCAN+rVV10 lattice constants. Its lowest two layers are held, as is the underside's ending of H. The top's reconstruction and cover were chosen, and weren't tested against others. For this record DFT relaxed all but the 64 held atoms of the slab's 146 (Si₁₁₁PH₃₄), in a periodic cell of 15.37 by 15.37 Å at 90° (2.36 nm²) that is 22.5 Å high.", "dft": "Plane-wave PAW DFT in our DFT code, with a cutoff of 510 eV (around which the plane waves fade out), the single k-point (0.25, 0.25), Gaussian smearing of 0.02 eV and a dipole correction. Each gas is one molecule in a box, at the same cutoff. Structures were converged on r²SCAN+rVV10's own forces, to 0.03 eV/Å unless a doubt says otherwise, by our optimiser, in which a learned potential only chooses the next point. Each energy is then a single point with a search for lower electronic states, magnetic ones included. The values in HSE06-D3(BJ), rev-vdW-DF2 and RPBE are such single points on r²SCAN+rVV10's structures, and not those methods' own minima or saddles. RPBE has no dispersion term, so can put a state that dispersion binds, as it does a large adsorbed molecule, far too high.", "search": "Paths were searched with the potential PET-MAD (PET-MAD-S 1.6, learned from r²SCAN without spin), with D3(BJ) added. From 1 choice of reacting atoms it relaxed 95 poses with the bonds half made, tried to climb from 1 of them to saddles, and drove the bonds from 10 other starts, and found 11 paths, repeats included. One of the lowest paths was then tried in DFT. Each saddle has a negative curvature in DFT, and was followed down on both sides. A lower path, or another reaction altogether, may exist.", "zero_point_terms": "They are harmonic, from the vibrations of 9 atoms at and around the reacting bonds, with all the others held. Each is for r²SCAN+rVV10's own states, and needn't suit a method whose value is between others."}, "known_errors": ["This sort of step missed our check against measurements. Against 6 measured barriers to the desorption of H₂ from Si, Ge and diamond, and of HCl and HBr from Ge, with zero-point terms added and the lowest of our mechanisms for each, r²SCAN+rVV10 was off by 0.33 eV on average (15% of their mean size), and too high in 4. On the same structures the error was 0.34 eV (15%) in HSE06-D3(BJ), 0.43 eV (19%) in rev-vdW-DF2, 0.49 eV (21%) in RPBE. Of 8 differences over 0.3 eV between those cases, r²SCAN+rVV10 had the right sign in 8, and was off by 0.63 eV (39%) on average. Most of the references rest on desorption peaks with an assumed prefactor, and are uncertain by about 15%. The largest misses, on diamond, are each for one mechanism. ", "In 94 random steps of this kind, a second search with two to four times the tries found a path more than 0.1 eV lower, or one with no barrier, in 6, where barriers averaged 1.0 eV. Six slower ones hadn't ended, and neither search can find a mechanism that wasn't among its routes.", "On our structures, mostly of non-metals, VASP's single points repeated 133 of r²SCAN+rVV10's barriers to 0.008 eV on average (1% of their mean size), and 159 reaction energies to 0.012 eV (1%). A finer k-mesh moved such values by under 0.01 eV on average (under 1%), and by 0.17 eV at most.", "Energies are electronic ones, extrapolated to no smearing, with no zero-point, thermal or entropy terms and no spin–orbit coupling. They hold for this slab and coverage, and the slab's size wasn't varied for this case."], "doubts": ["Some of these results are doubtful; see the notes after them."], "reacting_bonds": {"site_and_mechanism": "the two groups join and leave", "bonds_to_form": ["H145–H146"], "bonds_to_break": ["Si11–H145", "Si15–H146"]}, "outcome": "One saddle was found on the path.", "values": [{"quantity": "barrier", "definition": "The energy of the saddle less that of the surface before the step. The path itself starts 0.04 eV above the latter, and no barrier between those two was calculated.", "eV": {"r²SCAN+rVV10": 2.42, "HSE06-D3(BJ)": 2.45, "rev-vdW-DF2": 2.35, "RPBE": 2.4}, "agreement": "The slab's 3 methods with dispersion span 0.10 eV, or 4% of r²SCAN+rVV10's value.", "zero_point_term_to_add_eV": {"r²SCAN+rVV10": -0.09}}, {"quantity": "reverse barrier", "definition": "The energy of the saddle less that of the path's end.", "eV": {"r²SCAN+rVV10": 0.19, "HSE06-D3(BJ)": 0.21, "rev-vdW-DF2": 0.1, "RPBE": 0.18}, "agreement": "The slab's 3 methods with dispersion span 0.11 eV, or 58% of r²SCAN+rVV10's value.", "zero_point_term_to_add_eV": {"r²SCAN+rVV10": 0.01}}, {"quantity": "reaction energy", "definition": "The energy of the products apart less that of the surface before the step. It's negative where the step releases energy. The surface after is the lowest of 3 relaxed forms.", "eV": {"r²SCAN+rVV10": 2.06, "HSE06-D3(BJ)": 2.06, "rev-vdW-DF2": 1.75, "RPBE": 1.62}, "agreement": "The slab's 3 methods with dispersion agree on the sign, and span 0.31 eV, or 15% of r²SCAN+rVV10's value. RPBE, without dispersion, has the same sign as r²SCAN+rVV10.", "zero_point_term_to_add_eV": {"r²SCAN+rVV10": -0.16}}, {"quantity": "reaction energy before anything leaves", "definition": "The energy of the path's end less that of the surface before the step.", "eV": {"r²SCAN+rVV10": 2.23, "HSE06-D3(BJ)": 2.24, "rev-vdW-DF2": 2.25, "RPBE": 2.22}, "agreement": "The slab's 3 methods with dispersion agree on the sign, and span 0.02 eV, or 1% of r²SCAN+rVV10's value. RPBE, without dispersion, has the same sign as r²SCAN+rVV10.", "zero_point_term_to_add_eV": {"r²SCAN+rVV10": -0.1}}, {"quantity": "desorption energy of what leaves", "definition": "The energy of the products apart less that of the path's end. It includes the surface's relaxation afterwards, and no barrier to it was searched for.", "eV": {"r²SCAN+rVV10": -0.17, "HSE06-D3(BJ)": -0.19, "rev-vdW-DF2": -0.5, "RPBE": -0.6}, "agreement": "The slab's 3 methods with dispersion agree on the sign, and span 0.33 eV, or 194% of r²SCAN+rVV10's value. RPBE, without dispersion, has the same sign as r²SCAN+rVV10.", "zero_point_term_to_add_eV": {"r²SCAN+rVV10": -0.06}}], "rate_constants": {"about": "log₁₀ of rates in s⁻¹ over one saddle at one site, by harmonic transition-state theory. Each takes its method's energies, and r²SCAN+rVV10's quantum vibrations of the atoms that the zero-point terms cover, with those under 50 cm⁻¹ raised to that. The spread is that of the methods with dispersion. It isn't the whole error, since tunnelling, other paths, anharmonic motion and the other atoms' entropy are left out. None is given where a barrier is too low for the theory, or from a molecule that the method binds by under 3kT. They haven't been checked against measurements, and aren't rates of growth or etching.", "tables": [{"of": "From the surface before the step over the saddle.", "rates": [{"celsius": 400, "log10_per_second": {"r²SCAN+rVV10": -4.1, "HSE06-D3(BJ)": -4.4, "rev-vdW-DF2": -3.6, "RPBE": -4.0}, "spread_in_decades": 0.8}, {"celsius": 600, "log10_per_second": {"r²SCAN+rVV10": -0.1, "HSE06-D3(BJ)": -0.2, "rev-vdW-DF2": 0.3, "RPBE": 0.0}, "spread_in_decades": 0.5}, {"celsius": 800, "log10_per_second": {"r²SCAN+rVV10": 2.5, "HSE06-D3(BJ)": 2.4, "rev-vdW-DF2": 2.8, "RPBE": 2.6}, "spread_in_decades": 0.4}, {"celsius": 1000, "log10_per_second": {"r²SCAN+rVV10": 4.3, "HSE06-D3(BJ)": 4.1, "rev-vdW-DF2": 4.5, "RPBE": 4.3}, "spread_in_decades": 0.4}]}]}, "notes": ["HSE06-D3(BJ)'s values are less sure, since the program warned of the surface before the step, the saddle, the path's end and the surface after the step (dispersion reference change, gap may close).", "rev-vdW-DF2's values are less sure, since the program warned of the saddle (changed order).", "RPBE's values are less sure, since the program warned of the saddle (changed order)."], "states": {"about": "All of these are r²SCAN+rVV10's, unless a key names another method. An atom's number is its place in the cell, and a bonded neighbour is any atom within about 1.3 times the sum of the covalent radii, which at a saddle can be a mere contact. Energies count from the surface before the step, with any arriving gas far away. An imaginary wavenumber is from DFT's curvature along a direction that the optimiser's model gave, so its size is a lower limit. Stiff vibrations are the harmonic ones above 1300 cm⁻¹, of the atoms around the reacting bonds alone. Bader's charges are left out where their basins were doubtful, and on a slab with covalent bonds between like atoms, where their signs can mislead. Löwdin's are on another scale, and are too positive by the electrons that their orbitals miss, as their mean shows. Atoms' moments are Hirshfeld's. A slab's gap and edges are those of the whole thin slab at its k-points, surface states and underside included, so they aren't the material's own. Those points omit Γ, so they can overstate even the slab's gap, and serve only to compare states. Where a molecule has no bound empty level, its LUMO is a state of its box. The dipole is the whole cell's, and is positive where its positive end is on top.", "in_order": [{"state": "the surface before the step", "is": "a minimum", "energy_eV": 0.0, "lengths_Å": {"H145–H146": 4.12, "Si11–H145": 1.49, "Si15–H146": 1.49}, "stiff_vibrations_per_cm": [2160, 2169], "bonded_neighbours_Å": {"Si11": "H145 1.49, P23 2.33, Si27 2.37, Si12 2.43", "Si15": "H146 1.49, Si31 2.37, Si27 2.37, Si16 2.39", "H145": "Si11 1.49", "H146": "Si15 1.49"}, "loewdin_charges_e": {"Si11": 0.24, "Si15": 0.17, "H145": -0.04, "H146": -0.04, "mean of all atoms": 0.04}, "moments_muB": {"cell": 1.0, "Si16": 0.57}, "gap_eV": {"r²SCAN+rVV10": 0.37, "HSE06-D3(BJ)": 0.71}, "band_edges_from_the_vacuum_eV": {"r²SCAN+rVV10": {"highest_filled": -5.11, "lowest_empty": -4.73}, "HSE06-D3(BJ)": {"highest_filled": -5.24, "lowest_empty": -4.53}}, "dipole_e_Å": -0.35}, {"state": "the path's start", "is": "a minimum", "energy_eV": 0.04, "lengths_Å": {"H145–H146": 4.07, "Si11–H145": 1.49, "Si15–H146": 1.49}}, {"state": "the saddle", "is": "a saddle", "energy_eV": 2.42, "lengths_Å": {"H145–H146": 0.85, "Si11–H145": 2.08, "Si15–H146": 2.1}, "angles_deg": {"Si11–H145–H146": 130, "Si15–H146–H145": 134}, "imaginary_wavenumber_per_cm": 214, "stiff_vibrations_per_cm": [2501], "bonded_neighbours_Å": {"Si11": "Si27 2.33, Si12 2.38, P23 2.35", "Si15": "Si27 2.33, Si16 2.36, Si31 2.38", "H145": "H146 0.85", "H146": "H145 0.85"}, "loewdin_charges_e": {"Si11": 0.09, "Si15": 0.07, "H145": 0.02, "H146": 0.01, "mean of all atoms": 0.04}, "moments_muB": {"cell": 1.0, "Si16": 0.54, "Si8": 0.52, "Si12": -0.52}, "gap_eV": {"r²SCAN+rVV10": 0.33, "HSE06-D3(BJ)": 0.62}, "dipole_e_Å": -0.3}, {"state": "the path's end", "is": "a minimum", "energy_eV": 2.23, "lengths_Å": {"H145–H146": 0.75, "Si11–H145": 3.02, "Si15–H146": 3.09}, "stiff_vibrations_per_cm": [4330], "bonded_neighbours_Å": {"Si11": "P23 2.30, Si12 2.34, Si27 2.35", "Si15": "Si16 2.32, Si27 2.34, Si31 2.34", "H145": "H146 0.75", "H146": "H145 0.75"}, "loewdin_charges_e": {"Si11": 0.11, "Si15": 0.03, "H145": 0.03, "H146": 0.03, "mean of all atoms": 0.04}, "moments_muB": {"cell": 1.0, "Si8": 0.54, "Si16": 0.47, "Si12": -0.46, "Si11": 0.46}, "gap_eV": {"r²SCAN+rVV10": 0.35, "HSE06-D3(BJ)": 0.66}, "dipole_e_Å": -0.31}, {"state": "the surface after the step", "is": "a minimum", "bonded_neighbours_Å": {"Si11": "Si12 2.37, Si27 2.41, P23 2.40", "Si15": "Si27 2.33, Si31 2.33, Si16 2.33"}, "loewdin_charges_e": {"Si11": -0.08, "Si15": 0.2, "mean of all atoms": 0.04}, "moments_muB": {"cell": 1.0, "Si12": 0.21, "Si7": 0.15, "Si15": 0.11, "Si4": 0.11}, "gap_eV": {"r²SCAN+rVV10": 0.25, "HSE06-D3(BJ)": 0.4}, "band_edges_from_the_vacuum_eV": {"r²SCAN+rVV10": {"highest_filled": -5.0, "lowest_empty": -4.76}, "HSE06-D3(BJ)": {"highest_filled": -4.96, "lowest_empty": -4.56}}, "dipole_e_Å": -0.38}, {"state": "the leaving gas", "is": "a molecule of H₂", "lengths_Å": {"H145–H146": 0.74}, "stiff_vibrations_per_cm": [4427], "bonded_neighbours_Å": {"H145": "H146 0.74", "H146": "H145 0.74"}, "loewdin_charges_e": {"H145": 0.04, "H146": 0.04, "mean of all atoms": 0.04}, "homo_lumo_gap_eV": {"r²SCAN+rVV10": 10.91, "HSE06-D3(BJ)": 11.49}}]}, "structures": {"about": "Positions in Å of the reacting groups and the atoms that hold them, with the vacuum along +z. The slab is periodic in its plane, so two bonded atoms may be printed a cell apart. The minima and saddles are r²SCAN+rVV10's.", "the path's start": "Si11 8.38 7.62 14.87; Si12 10.77 7.67 14.92; Si15 8.42 11.51 15.00; Si16 10.81 11.53 14.93; P23 7.84 5.71 13.68; Si27 7.78 9.61 13.74; Si31 7.78 13.43 13.77; H145 7.75 7.44 16.21; H146 7.87 11.51 16.38", "the saddle": "Si11 8.38 7.74 14.88; Si12 10.76 7.68 14.88; Si15 8.46 11.39 14.90; Si16 10.81 11.52 14.90; P23 7.83 5.75 13.75; Si27 7.77 9.59 13.59; Si31 7.77 13.41 13.84; H145 8.09 9.12 16.41; H146 8.13 9.97 16.41", "the path's end": "Si11 8.41 7.62 14.81; Si12 10.76 7.64 14.88; Si15 8.46 11.53 14.89; Si16 10.79 11.56 14.87; P23 7.85 5.70 13.68; Si27 7.75 9.61 13.76; Si31 7.78 13.47 13.76; H145 8.40 9.05 17.46; H146 8.45 9.80 17.45"}, "notes_on_the_results": {"doubts": ["In at least one state a bare dimer is flat, with opposed spins, where the clean face's are buckled. ", "The products apart lie below the path's end, so the surface or the molecule has rearranged, and the desorption energy is no plain binding energy.", "The single point of the path's start has a force of 0.12 eV/Å, where the run that made its structure had 0.02.", "The program warned of the electronic state or energy of the path's start (changed order).", "The program warned of the electronic state or energy of the saddle (changed order)."]}, "run_times": ["relaxations with the learned potential PET-MAD and D3(BJ) (146 atoms): 51 s on 8 vCPUs (AMD EPYC).", "r²SCAN+rVV10 relaxation in our DFT code, with the learned potential PET-MAD choosing the steps, 9 runs (144 to 148 atoms): 242 to 917 s each on 16 vCPUs (AMD EPYC, Intel Xeon).", "r²SCAN+rVV10 single point in our DFT code, with a search for lower electronic states, 11 runs (144 to 146 atoms): 112 to 471 s each on 16 vCPUs (AMD EPYC, Intel Xeon).", "search for the step's paths with the learned potential PET-MAD and D3(BJ) (146 atoms): 626 s on 16 vCPUs (Intel Xeon).", "r²SCAN+rVV10 search for saddles and their ends in our DFT code, with the learned potential PET-MAD choosing the steps (146 atoms): 1,497 s on 16 vCPUs (AMD EPYC).", "r²SCAN+rVV10 relaxation of a molecule in our DFT code, with the learned potential PET-MAD choosing the steps (2 atoms): 9 s on 8 vCPUs (AMD EPYC).", "r²SCAN+rVV10 single point of a molecule in our DFT code, with a search for lower electronic states (2 atoms): 15 s on 8 vCPUs (AMD EPYC).", "rev-vdW-DF2 single point of a molecule in our DFT code, with a search for lower electronic states (2 atoms): 9 s on 8 vCPUs (AMD EPYC).", "RPBE single point of a molecule in our DFT code, with a search for lower electronic states (2 atoms): 6 s on 8 vCPUs (AMD EPYC).", "HSE06-D3(BJ) single point of a molecule in our DFT code, with a search for lower electronic states (2 atoms): 8 s on 8 vCPUs (AMD EPYC).", "rev-vdW-DF2 single point in our DFT code, with a search for lower electronic states (146 atoms): 101 s on 16 vCPUs (AMD EPYC).", "RPBE single point in our DFT code, with a search for lower electronic states (146 atoms): 64 s on 16 vCPUs (AMD EPYC).", "HSE06-D3(BJ) single point in our DFT code, with a search for lower electronic states (146 atoms): 19 s on one H200.", "rev-vdW-DF2 single points on 3 structures in our DFT code, with a search for lower electronic states (146 atoms): 619 s on 16 vCPUs (AMD EPYC).", "RPBE single points on 3 structures in our DFT code, with a search for lower electronic states (146 atoms): 600 s on 16 vCPUs (AMD EPYC).", "HSE06-D3(BJ) single points on 3 structures in our DFT code, with a search for lower electronic states (146 atoms): 74 s on one H200.", "r²SCAN+rVV10 force constants by finite differences in our DFT code, 4 runs (144 to 146 atoms): 1,153 to 1,704 s each on 16 vCPUs (AMD EPYC, Intel Xeon).", "r²SCAN+rVV10 force constants by finite differences in our DFT code (2 atoms): 19 s on 8 vCPUs (AMD EPYC)."]}